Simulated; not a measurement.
{"formula": "Sc2Br3Cl", "space_group": "C2/m", "property": "magnetic ground state among collinear orders", "method": {"name": "r²SCAN+rVV10", "program": "dft", "known_error": "On insulators without a U in our tests, it told rightly whether a magnet has a net moment or is an antiferromagnet in 124 of 135, missed measured ordered moments by 0.4 μB on average, and gave an order to 9 of 22 that really have none. Its competing phases and elements may have used any of our builds. Put on one zero, their energies agreed within 0.13 meV per atom in nine of ten, but about one magnetic run in fifty ended in another state."}, "notes": ["The moments are spins alone, and a site's is that within a sphere whose radius is about 0.4 of its atom's shortest bond.", "A label such as Sc1 counts that element's sites, in the structure's order.", "Without a U, the gap in r²SCAN+rVV10 of a compound with moments on an open d shell can be several times too narrow."], "caution": "Some of these results are doubtful; see the notes after them.", "structure": {"cell": {"a": 15.229, "b": 3.678, "c": 12.675, "beta": 119.17}, "sites": [["Sc", "4i", 0.2468, 0, 0.1049], ["Sc", "4i", 0.2495, 0, 0.6053], ["Br", "4i", 0.133, 0, 0.2252], ["Br", "4i", 0.3925, 0, 0.5346], ["Br", "4i", 0.3923, 0, 0.0415], ["Cl", "4i", 0.1527, 0, 0.7353]], "relaxed_in": "r²SCAN+rVV10", "starting_structure": "a calculated one from the Alexandria database"}, "values": {"magnetic_order": "ferrimagnetic", "kind_of_order_is_decided_in_this_method": true, "net_moment_μB_per_formula_unit": 0.0, "site_moments_μB": {"Sc1": 0.55, "Sc2": -0.57}, "list_of_orders": [{"order": "spins opposed in none of the Sc2–Sc2 pairs at 3.25 Å, all of the Sc1–Sc2 pairs at 4.08 Å, all of the Sc1–Sc1 pairs at 6.64 Å and all of the Sc2–Sc2 pairs at 6.71 Å", "energy_meV_per_magnetic_atom": -0.3}, {"order": "the ground state's order (spins opposed in none of the Sc2–Sc2 pairs at 3.25 Å, all of the Sc1–Sc2 pairs at 4.08 Å, none of the Sc1–Sc1 pairs at 6.64 Å and none of the Sc2–Sc2 pairs at 6.71 Å)", "energy_meV_per_magnetic_atom": 0}, {"order": "spins opposed in none of the Sc2–Sc2 pairs at 3.25 Å, none of the Sc1–Sc2 pairs at 4.08 Å, all of the Sc1–Sc1 pairs at 6.64 Å and all of the Sc2–Sc2 pairs at 6.71 Å", "energy_meV_per_magnetic_atom": 4.3}]}, "ground_state": {"method": "r²SCAN+rVV10", "program": "dft", "energy_above_hull_meV_per_atom": 15}, "notes_on_the_results": {"notes": ["By their coarse meshes of k-points, the list's energies can be several meV off.", "Its opposed Sc moments are equal, as in an antiferromagnet, and it counts as ferrimagnetic only because no symmetry relates their sites. Spins are parallel out to 3.68 Å, and opposed in all of the Sc1–Sc2 pairs at 4.08 Å.", "No state is clearly lower than this one, of those found from 32 collinear starts. The list's distances and energies, per Sc, are from rougher runs with fewer k-points, on the structure relaxed from parallel spins. With the two compared states relaxed and with the full k-points, the lowest of them lies 0.3 meV per Sc below this state, which is too little to count. Some spins of a parallel start turned over by themselves, so there is no relaxed parallel state to compare with. One of the rougher runs did end with its spins parallel (0.6 μB on only half of the Sc), at +38 on the list's scale. The list leaves out further states, from +35 up."]}}